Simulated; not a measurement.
{"formula": "BaSr2Ag9", "space_group": "R-3m", "property": "plasma frequency and Fermi velocity", "method": {"name": "r²SCAN", "program": "The DFT code and BoltzTraP2 26.3.1", "known_error": "In our tests on 28 metals, its plasma frequencies missed the measured ones by 13% in the median and were mostly too high, most of all in the magnets Fe and FeSn, at 1.7 and 2.6 times the measured."}, "notes": ["BoltzTraP2 interpolated the bands from 4336 irreducible k-points. The sums over the Fermi surface are at 300 K, without spin–orbit coupling. The plasma frequency is Drude's, unscreened. All electrons are taken to have one mean free path λ, which isn't calculated. Correlations that make electrons heavier are left out."], "values": {"plasma_frequency_eV": 3.69, "rms_fermi_velocity_1e5_m_per_s": 4.99, "resistivity_times_mean_free_path_1e-16_ohm_m2": 21.7, "lowest_plasma_frequency_eV": 3.37, "highest_plasma_frequency_eV": 4.27, "resistivity_times_mean_free_path_along_best_axis_1e-16_ohm_m2": 17.9, "resistivity_times_mean_free_path_along_worst_axis_1e-16_ohm_m2": 24.3}, "structure": {"cell": {"a": 5.875, "c": 28.072}, "sites": [["Ba", "3a", 0, 0, 0], ["Sr", "6c", 0, 0, 0.1428], ["Ag", "3b", 0, 0, 0.5], ["Ag", "6c", 0, 0, 0.3324], ["Ag", "18h", 0.167, 0.833, 0.2504]], "relaxed_in": "r²SCAN", "starting_structure": "a calculated one from the Alexandria database"}, "ground_state": {"method": "r²SCAN", "program": "dft", "energy_above_hull_meV_per_atom": 38, "magnetic_order": "none"}, "notes_on_the_results": {"notes": ["The plasma frequency is 3.37 eV in the ab plane and 4.27 along c, with a root mean square of 3.69. On their own k-mesh, these sums have 0.49 states per eV and atom at the Fermi level.", "The resistivity times λ is 24.3 × 10⁻¹⁶ Ω m² in the ab plane and 17.9 along c, with a harmonic mean of 21.7."]}, "run_times": {"this_property": ["r²SCAN single point with band energies (12 atoms, 196 k-points, bands at 35 k-points): 30 s on 4 vCPUs (AMD EPYC).", "r²SCAN single point with band energies, 17 runs (12 atoms, 196 k-points): from 17 s (bands at 98 k-points) to 46 s (bands at 663 k-points) on 16 vCPUs, summing to 9.8 min.", "BoltzTraP2, band interpolation and Boltzmann transport, 5 runs (12 atoms, 9 bands): from 6 s (35 irreducible k-points) to 23 s (1,513 irreducible k-points) on 4 vCPUs (AMD EPYC), summing to 51 s.", "BoltzTraP2, band interpolation and Boltzmann transport (12 atoms, 9 bands, 4,336 irreducible k-points): 1.8 min on 32 vCPUs (AMD EPYC).", "Together these used 3.6 vCPU-hours."]}}